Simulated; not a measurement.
{"formula": "TiW3N4", "space_group": "Pm-3m", "property": "vacancy", "of": {"defect": "N vacancy", "charge": 0}, "method": {"name": "r²SCAN supercell, relaxed in a fixed cell", "program": "dft", "known_error": "In 25 pure metals the vacancy's energy was 0.3 eV from the measured one on average and up to 1.1 eV off; no alloy or metallic compound was checked, and of magnetic compounds only two oxides, whose O vacancies were 0.3 and 0.9 eV too high."}, "notes": ["An element's sites are numbered in the order in which the structure lists them.", "The values leave out spin–orbit coupling."], "structure": {"cell": {"a": 4.305}, "sites": [["Ti", "1a", 0, 0, 0], ["W", "3c", 0, 0.5, 0.5], ["N", "1b", 0.5, 0.5, 0.5], ["N", "3d", 0.5, 0, 0]], "relaxed_in": "r²SCAN", "starting_structure": "an ordered model of a disordered alloy, made by putting other elements into a structure from the Materials Project or the Crystallography Open Database and relaxing it with the learned potential PET-OMat"}, "values": {"formation_energy_with_its_atom_put_in_its_element_eV": null, "element_as": null, "change_of_net_moment_muB": null}, "ground_state": {"method": "r²SCAN", "program": "dft", "energy_above_hull_meV_per_atom": 534, "magnetic_order": "none"}, "notes_on_the_results": {"notes": ["Its energy isn't settled. The crystal itself has a lower form, into which the defect lets it relax. With the atom put back, the supercell of 72 atoms relaxes to 163 meV per atom under the crystal, or 11.71 eV in all. There N has moved furthest, by 0.34 Å, and to within 0.1 Å the space group is R-3. In a supercell of 72 atoms that repeats every 9.6 Å, the calculation gave −1.83 eV for the vacancy on N1, against N₂ molecules. The vacancy is set against the supercell relaxed without it, which lies 11.71 eV under the undistorted crystal. A lone vacancy's energy in this crystal may be very different, so nothing here counts as a value. A learned potential (PET-OMat) finds the crystal itself ready to distort, as DFT does, so DFT started from the undistorted crystal. Other minima weren't looked for, and one may be lower."]}, "run_times": {"this_property": ["The learned potential PET-OMat, relaxations of a supercell with a vacancy (71 atoms, 2 defect positions): 27 s on 16 vCPUs (AMD EPYC).", "r²SCAN relaxation in a fixed cell, 3 runs (3×3×3 k-mesh): from 33 s (72 atoms, 9 steps) to 1.7 min (71 atoms, 13 steps) on 16 vCPUs (AMD EPYC), summing to 3.0 min.", "r²SCAN single point, 7 runs: from 24 s (8 atoms, 1,944 k-points) to 73 s (72 atoms, 6×6×6 k-mesh) on 16 vCPUs (AMD EPYC), summing to 5.4 min.", "r²SCAN single point (8 atoms, 243 k-points): 15 s on 4 vCPUs (AMD EPYC).", "Together these used 2.4 vCPU-hours.", "Its runs, timed or not, include those on the perfect crystal, but not any shared ones behind its element's energy."]}}